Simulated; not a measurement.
{"formula": "RbTlHfSe3", "space_group": "P2_1/m", "property": "orbital make-up of the electronic states", "method": {"name": "r²SCAN+rVV10, with Löwdin's projections of the states", "program": "our DFT code", "known_error": "In our tests on 61 crystals, our DFT code and VASP agreed within 0.05 eV on a centre and 1 point on a share nine times in ten, but another choice of orbitals often changes a share by 10 to 60% of itself, and typically moves a centre by 0.1 eV, or by 0.3 for an early metal's d and 0.7 for a metal's p."}, "notes": ["Our DFT code projects the states on free atoms' orbitals, made orthogonal by Löwdin's method, and our own script averages over energy, so counts and shares are approximate.", "A shell's centre is the mean energy of the middle 80% of its filled states, over all its element's atoms, and its marks are the means around their 10% and 90% points. Its count includes its share of the bonds, so a formally empty shell has one too.", "Energies are from the valence-band top, and states are counted down to −17 eV. A shell may have gaps between its marks, so its centre is a mean and needn't be a level. Weight in a distant band can pull a mark far out, and the centre too.", "The shares of the highest filled and the lowest empty state are means over any states that are degenerate with them. Those within 0.3 eV can differ, since a flatter band nearby can outweigh that state.", "The rest of the states lies in shells that aren't named, such as most elements' outer s, or in no orbital, as between the atoms. Most metals' empty p shells aren't projected on, so their neighbours' counts and shares take in part of that weight.", "These states are calculated without spin–orbit coupling, which would split Hf 5d, Rb 4p, Se 4p and Tl 6p.", "The remaining notes are on the crystal's structure and ground state.", "The gap in r²SCAN+rVV10 is typically 20 to 30% too narrow, by our tests."], "values": {"filled_shells": {"Rb 4p": {"electrons_per_atom": 6.0, "centre_eV": -11.32, "lower_mark_eV": -11.8, "upper_mark_eV": -11.1}, "Tl 6s": {"electrons_per_atom": 1.8, "centre_eV": -4.49, "lower_mark_eV": -5.8, "upper_mark_eV": -1.0}, "Tl 6p": {"electrons_per_atom": 1.1, "centre_eV": null, "lower_mark_eV": null, "upper_mark_eV": -1.1}, "Hf 5d": {"electrons_per_atom": 2.6, "centre_eV": null, "lower_mark_eV": null, "upper_mark_eV": -1.3}, "Se 4p": {"electrons_per_atom": 4.7, "centre_eV": -2.33, "lower_mark_eV": -4.3, "upper_mark_eV": -0.9}}, "shares_within_0.3_eV_of_the_valence_band_top_percent": {"Se 4p": 77, "Tl 6s": 12, "Hf 5d": 5, "Tl 6p": 3, "the rest": 3}, "shares_within_0.3_eV_of_the_conduction_band_bottom_percent": {"Hf 5d": 76, "Se 4p": 12, "Tl 6p": 1, "the rest": 11}, "shares_of_the_highest_filled_state_percent": {"Se 4p": 73, "Tl 6s": 14, "Hf 5d": 7, "Tl 6p": 4, "the rest": 2}, "shares_of_the_lowest_empty_state_percent": {"Hf 5d": 73, "Se 4p": 12, "Tl 6p": 1, "the rest": 13}}, "structure": {"cell": {"a": 8.497, "b": 3.938, "c": 10.531, "beta": 97.77}, "sites": [["Rb", "2e", 0.0917, 0.25, 0.1702], ["Tl", "2e", 0.7524, 0.25, 0.5], ["Hf", "2e", 0.4046, 0.25, 0.8319], ["Se", "2e", 0.1409, 0.25, 0.6856], ["Se", "2e", 0.4701, 0.25, 0.2922], ["Se", "2e", 0.6868, 0.25, 0.011]], "relaxed_in": "r²SCAN+rVV10", "starting_structure": "a calculated one, made by putting other elements into a structure from the Materials Project or the Crystallography Open Database and relaxing it with the learned potential PET-OMat"}, "ground_state": {"method": "r²SCAN+rVV10", "program": "our DFT code", "energy_above_hull_meV_per_atom": 0, "magnetic_order": "none"}, "notes_on_the_results": {"notes": ["Part of Tl 6p lies far down, among the s bands, which pull its lower mark down to −12.6 eV, and can pull its centre too, which comes out at −4.03 eV, so neither is given as a value.", "Part of Hf 5d lies far down, among the s bands, which pull its lower mark down to −10.5 eV, and can pull its centre too, which comes out at −3.33 eV, so neither is given as a value.", "The highest energy at which Rb 4p holds most of the states is −11.09 eV, and the next band begins 0.10 eV above that."]}, "run_times": {"this_property": ["Our DFT code, r²SCAN+rVV10 single point with density of states (12 atoms, 63 k-points, 588-point k-mesh for the density of states): 59 s on 16 vCPUs (Intel Xeon)."]}}